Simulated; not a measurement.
{"formula": "Y4Fe2InGe4", "space_group": "C2/m", "property": "plasma frequency and Fermi velocity", "method": {"name": "r²SCAN", "program": "The DFT code and BoltzTraP2 26.3.1", "known_error": "In our tests on 28 metals, its plasma frequencies missed the measured ones by 13% in the median and were mostly too high, most of all in the magnets Fe and FeSn, at 1.7 and 2.6 times the measured."}, "notes": ["BoltzTraP2 interpolated the bands from 2018 irreducible k-points. The sums over the Fermi surface are at 300 K, without spin–orbit coupling. The plasma frequency is Drude's, unscreened. All electrons are taken to have one mean free path λ, which isn't calculated. Correlations that make electrons heavier are left out.", "These are the figures of the magnetic order that is given, and can change much with that order.", "The remaining notes are on the crystal's structure and ground state.", "r²SCAN puts the magnetic metals Cr, Fe and Co too low in energy beside many of their compounds, so one that has been made can seem unstable, most of all where that element is among its competing phases.", "r²SCAN can give a metal moments that are too large, or that the real one lacks, and can choose the wrong order."], "values": {"plasma_frequency_eV": 2.01, "rms_fermi_velocity_1e5_m_per_s": 2.84, "resistivity_times_mean_free_path_1e-16_ohm_m2": 37.4, "lowest_plasma_frequency_eV": 1.84, "highest_plasma_frequency_eV": 2.09, "resistivity_times_mean_free_path_along_best_axis_1e-16_ohm_m2": 34.1, "resistivity_times_mean_free_path_along_worst_axis_1e-16_ohm_m2": 43.7, "spin_polarisation_of_current_percent": -4}, "structure": {"cell": {"a": 15.742, "b": 4.14, "c": 7.169, "beta": 105.93}, "sites": [["Y", "4i", 0.3462, 0, 0.0787], ["Y", "4i", 0.4195, 0, 0.6372], ["Fe", "4i", 0.2265, 0, 0.598], ["In", "2a", 0, 0, 0], ["Ge", "4i", 0.0684, 0, 0.6477], ["Ge", "4i", 0.1943, 0, 0.2355]], "relaxed_in": "r²SCAN", "starting_structure": "a calculated one, made by putting other elements into a structure from the Materials Project or the Crystallography Open Database and relaxing it with the learned potential PET-OMat"}, "ground_state": {"method": "r²SCAN", "program": "dft", "energy_above_hull_meV_per_atom": 11, "magnetic_order": "ferromagnetic"}, "notes_on_the_results": {"notes": ["The plasma frequency is 1.84 eV at 11° from a and 2.09 across that direction, with a root mean square of 2.01.", "The resistivity times λ is 34.1 × 10⁻¹⁶ Ω m² along b, 35.8 at 2° from the normal to the ab plane and 43.7 at 2° from a, with a harmonic mean of 37.4.", "The mean plasma frequency is 1.39 eV for the majority spin and 1.45 eV for the minority spin, which add in squares. In these sums the two spins have 0.14 and 0.25 states per eV and atom, with root-mean-square velocities of 3.27 and 2.56 × 10⁵ m/s. With one relaxation time, the current's spin polarisation is 4%, in favour of the minority spin."]}, "run_times": {"this_property": ["r²SCAN single point with band energies, 9 runs (11 atoms, 480 k-points, spin-polarised): from 35 s (bands at 112 k-points) to 89 s (bands at 320 k-points) on 16 vCPUs (AMD EPYC), summing to 9.4 min.", "BoltzTraP2, band interpolation and Boltzmann transport, 4 runs (11 atoms): from 3 s (10 bands, 112 irreducible k-points) to 21 s (11 bands, 2,018 irreducible k-points) on 4 vCPUs (AMD EPYC), summing to 34 s.", "Together these used 2.5 vCPU-hours."]}}